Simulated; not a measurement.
{"material": "amorphous Zn₆₅Ge₂₃Ga₁₂ oxide", "family": "amorphous oxide semiconductors", "design": {"base": "Zn", "second": "Ge", "second_percent": 23, "third": "Ga", "third_percent": 12, "fourth": null, "fourth_percent": 0}, "nominal_atomic_percent": {"Ga": 5.24, "Ge": 10.04, "O": 56.33, "Zn": 28.38}, "method": "One cell of this glass, which learned potentials quenched from the melt and DFT then relaxed. One cell's values scatter about the glass's. Springs kept the hot anions from pairing. So fast a quench leaves more disorder than a real glass has, and the composition may really crystallise or unmix. VASP then calculated the cells in r²SCAN+rVV10 at one k-point, without spin. A cell counts as relaxed if no force is over 0.15 eV/Å. A learned potential proposes how the ions follow a strain or a field, and directions in which it slides are pinned. That can leave one cell's modulus a fifth too high. The moduli are Voigt's averages, an upper bound. Neighbours are counted within 1.32 times the cation's usual distance to its three nearest anions, and their means are over the cations. The mean bond length averages each kind of bond's median. The formation energy is from the elements' crystals and molecules, whose runs had their own cutoff and k-meshes, with no correction. The electrons' responses are plain r²SCAN's. The spectrum is of independent electrons on a finer mesh, with the empty bands raised by HSE06's shift. Tauc's line is fitted where α is 30,000 to 200,000 per cm, and no gap is given where it ends well below the cells' lowest transitions. The index is at 633 nm, from ε∞ in a finite field, with that spectrum's dispersion.", "check_against_measurements": {"summary": "Against measurements on dense films and bulk glasses of oxides and oxynitrides, this method's mean error, and its root-mean-square error in a change, were: density 1% low and 5% (45 cases); Young's modulus 18% low and 21% (29 cases); index 1% high and 3% (34 cases); dielectric constant κ 3% low and 37% (76 cases); Tauc gap 13% low and 23% (31 cases, and 1 with no value). Over amorphous materials of all sorts, they were 1% high and 2% for 50 bond lengths, and 1% high and 13% for 53 coordination numbers. No formation energy or thermal conductivity was compared.", "properties": {"density": {"bar": "met", "least_change_taken_as_resolved": "12%"}, "Young's modulus": {"bar": "missed, with an error in a change of 21% (23% among films), against a bar of 11% and 64% for predicting no change", "least_change_taken_as_resolved": "26%"}, "refractive index": {"bar": "missed, with an error in a change of 4.1% among films, against a bar of 3.5% and 19% for predicting no change", "least_change_taken_as_resolved": "7%"}, "dielectric constant κ": {"bar": "missed, with an error in a change of 37% (45% among films), against a bar of 15% and 90% for predicting no change", "least_change_taken_as_resolved": "57%"}, "mean bond length": {"bar": "missed, with an error in a change of 2.7% among films, against a bar of 2% and 22% for predicting no change", "least_change_taken_as_resolved": "4%"}, "mean coordination number": {"bar": "missed, with an error in a change of 13% (15% among films), against a bar of 10% and 69% for predicting no change", "least_change_taken_as_resolved": "17%"}}}, "atoms_in_the_cell": {"Ga": 4, "Ge": 10, "O": 54, "Zn": 28}, "density_g_per_cm3": 5.018, "youngs_modulus_gpa": 80.712, "mean_coordination": 4.167, "mean_bond_length_angstrom": 1.926, "formation_energy_ev_per_atom": -1.664, "bulk_modulus_gpa": 83.754, "shear_modulus_gpa": 30.13, "failures": [], "structure_from_the_learned_potential": {"cubic_cell_side_angstrom": 10.717, "positions_angstrom": {"Ga": [[2.563, 8.677, 6.003], [1.461, 4.072, 4.48], [0.129, 5.803, 1.756], [3.982, 7.766, 8.494]], "Ge": [[0.538, 1.188, 8.364], [8.07, 10.193, 4.137], [3.928, 1.154, 1.977], [6.641, 5.996, 4.079], [1.94, 8.465, 2.784], [9.375, 7.834, 10.717], [6.577, 8.884, 10.074], [9.644, 3.119, 2.811], [1.037, 6.086, 6.882], [6.523, 1.123, 9.462]], "O": [[9.191, 9.196, 0.978], [3.186, 4.536, 4.3], [4.396, 1.333, 5.978], [4.394, 4.303, 7.172], [1.167, 7.289, 1.745], [4.976, 1.329, 8.654], [9.072, 3.005, 4.453], [2.275, 1.119, 7.908], [6.661, 6.711, 2.507], [6.376, 9.675, 4.071], [10.332, 10.408, 8.302], [6.383, 5.253, 10.113], [3.613, 8.484, 2.311], [0.178, 4.447, 3.014], [3.433, 0.275, 3.406], [9.284, 6.271, 0.897], [2.608, 8.96, 7.99], [5.251, 9.174, 8.92], [2.671, 2.398, 2.0], [9.216, 4.141, 9.403], [7.703, 8.73, 6.742], [6.702, 2.426, 10.61], [7.737, 1.15, 8.216], [10.557, 1.761, 2.201], [5.231, 6.814, 7.582], [7.04, 3.718, 7.182], [8.231, 0.515, 2.727], [1.692, 7.967, 4.435], [0.878, 1.966, 9.906], [2.649, 6.778, 6.565], [0.507, 4.871, 5.797], [1.383, 5.302, 8.472], [6.948, 10.532, 10.545], [10.665, 7.469, 6.859], [4.492, 4.768, 1.498], [3.725, 0.268, 0.443], [5.324, 6.956, 4.802], [1.217, 2.226, 4.764], [1.453, 10.225, 5.785], [4.323, 9.31, 6.037], [8.334, 3.542, 1.762], [6.198, 4.304, 4.257], [3.402, 7.304, 10.176], [5.378, 2.039, 2.404], [8.091, 5.99, 5.084], [9.184, 8.803, 4.176], [7.933, 7.866, 9.644], [8.759, 0.388, 5.502], [1.137, 4.936, 0.439], [3.491, 3.41, 9.994], [0.125, 7.724, 9.762], [10.336, 2.297, 7.359], [0.936, 9.969, 2.701], [5.689, 8.265, 0.736]], "Zn": [[6.097, 5.204, 8.161], [3.034, 4.337, 8.412], [5.359, 2.636, 6.95], [8.149, 4.724, 0.126], [1.504, 1.161, 3.098], [3.844, 8.996, 0.424], [2.462, 1.21, 5.886], [4.123, 10.569, 7.625], [4.078, 5.636, 5.723], [5.95, 8.176, 6.323], [8.925, 7.563, 5.846], [8.534, 10.324, 7.334], [0.632, 8.798, 8.231], [7.811, 4.017, 5.449], [2.733, 4.068, 1.019], [5.531, 6.298, 0.875], [1.636, 6.623, 10.224], [0.178, 9.457, 4.639], [10.119, 1.786, 5.52], [4.639, 3.804, 3.207], [4.864, 10.714, 4.694], [5.284, 3.717, 10.704], [5.496, 8.284, 2.946], [0.292, 3.84, 9.75], [9.917, 10.683, 1.745], [3.003, 1.548, 9.773], [7.198, 1.841, 1.747], [8.578, 2.931, 8.144]]}}, "structure_relaxed_by_dft": {"cubic_cell_side_angstrom": 10.698, "positions_angstrom": {"Ga": [[2.55, 8.665, 6.001], [1.452, 4.07, 4.481], [0.123, 5.804, 1.767], [3.983, 7.729, 8.458]], "Ge": [[0.533, 1.197, 8.356], [8.063, 10.171, 4.114], [3.93, 1.131, 1.979], [6.631, 5.977, 4.053], [1.951, 8.46, 2.773], [9.367, 7.821, 10.688], [6.584, 8.872, 10.052], [9.619, 3.12, 2.808], [1.022, 6.075, 6.892], [6.505, 1.126, 9.447]], "O": [[9.171, 9.2, 0.948], [3.183, 4.527, 4.31], [4.403, 1.331, 5.957], [4.372, 4.287, 7.168], [1.171, 7.288, 1.725], [4.95, 1.331, 8.649], [9.054, 2.989, 4.452], [2.269, 1.135, 7.892], [6.666, 6.681, 2.474], [6.366, 9.649, 4.054], [10.306, 10.396, 8.3], [6.349, 5.26, 10.093], [3.621, 8.451, 2.283], [0.176, 4.447, 3.026], [3.427, 0.237, 3.4], [9.259, 6.269, 0.902], [2.614, 8.961, 8.001], [5.248, 9.15, 8.901], [2.678, 2.382, 2.011], [9.192, 4.166, 9.387], [7.694, 8.72, 6.719], [6.686, 2.436, 10.59], [7.712, 1.15, 8.189], [10.541, 1.772, 2.181], [5.238, 6.792, 7.53], [7.029, 3.712, 7.176], [8.22, 0.519, 2.708], [1.694, 7.954, 4.426], [0.862, 1.96, 9.909], [2.645, 6.768, 6.586], [0.484, 4.868, 5.796], [1.357, 5.284, 8.477], [6.942, 10.521, 10.533], [10.65, 7.478, 6.843], [4.476, 4.755, 1.518], [3.721, 0.259, 0.435], [5.312, 6.95, 4.764], [1.215, 2.219, 4.755], [1.436, 10.213, 5.789], [4.314, 9.291, 6.032], [8.304, 3.559, 1.766], [6.185, 4.286, 4.267], [3.43, 7.255, 10.156], [5.377, 2.016, 2.422], [8.082, 5.981, 5.066], [9.171, 8.773, 4.144], [7.931, 7.846, 9.602], [8.748, 0.378, 5.487], [1.128, 4.923, 0.459], [3.467, 3.408, 9.992], [0.14, 7.702, 9.74], [10.32, 2.31, 7.344], [0.938, 9.957, 2.683], [5.696, 8.263, 0.739]], "Zn": [[6.092, 5.191, 8.143], [3.004, 4.31, 8.397], [5.353, 2.633, 6.94], [8.109, 4.737, 0.127], [1.499, 1.155, 3.091], [3.845, 8.979, 0.392], [2.47, 1.218, 5.87], [4.112, 10.55, 7.619], [4.088, 5.635, 5.727], [5.951, 8.165, 6.284], [8.918, 7.542, 5.836], [8.524, 10.304, 7.327], [0.644, 8.802, 8.229], [7.814, 4.013, 5.453], [2.716, 4.058, 1.043], [5.477, 6.297, 0.865], [1.647, 6.611, 10.24], [0.172, 9.429, 4.637], [10.109, 1.765, 5.51], [4.628, 3.773, 3.222], [4.869, 10.688, 4.688], [5.26, 3.718, 10.688], [5.501, 8.267, 2.915], [0.279, 3.838, 9.756], [9.912, 10.678, 1.722], [2.998, 1.548, 9.761], [7.188, 1.846, 1.741], [8.567, 2.93, 8.143]]}}, "run_times": ["melt and quench on the learned potential PET-MAD-S 1.6 (with VASP's single points, to correct its pressure), 6 runs (96 to 103 atoms): 1,597 to 5,072 s each on 16 vCPUs (AMD EPYC, Intel Xeon).", "r²SCAN+rVV10 relaxation in VASP, 6 runs (96 to 103 atoms): 843 to 3,485 s each on 16 vCPUs (AMD EPYC, Intel Xeon).", "r²SCAN response to a field in VASP, 4 runs (101 to 103 atoms): 2,123 to 4,440 s each on 16 vCPUs (AMD EPYC, Intel Xeon).", "r²SCAN+rVV10 force constants in VASP, 4 runs (101 to 103 atoms): 1,543 to 2,484 s each on 16 vCPUs (AMD EPYC, Intel Xeon).", "r²SCAN+rVV10 elastic constants in VASP, 6 runs (96 to 103 atoms): 2,796 to 3,679 s each on 16 vCPUs (AMD EPYC).", "HSE06 levels in VASP, 4 runs (101 to 103 atoms): 425 to 973 s each on 16 vCPUs (AMD EPYC).", "r²SCAN optical spectrum in VASP, 4 runs (101 to 103 atoms): 1,405 to 3,322 s each on 16 vCPUs (AMD EPYC, Intel Xeon)."]}